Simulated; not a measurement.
{"formula": "Rb2RhBr2Cl4", "space_group": "I4/mmm", "property": "plasma frequency and Fermi velocity", "method": {"name": "r²SCAN+rVV10", "program": "The DFT code and BoltzTraP2 26.3.1", "known_error": "In our tests on 28 metals, its plasma frequencies missed the measured ones by 13% in the median and were mostly too high, most of all in the magnets Fe and FeSn, at 1.7 and 2.6 times the measured."}, "notes": ["BoltzTraP2 interpolated the bands from 550 irreducible k-points. The sums over the Fermi surface are at 300 K, without spin–orbit coupling. The plasma frequency is Drude's, unscreened. All electrons are taken to have one mean free path λ, which isn't calculated. Correlations that make electrons heavier are left out.", "These are the figures of the magnetic order that is given, and can change much with that order.", "The remaining notes are on the crystal's structure and ground state.", "Without a U, r²SCAN+rVV10 can turn an insulating oxide or halide with moments into a metal.", "r²SCAN+rVV10 can give a metal moments that are too large, or that the real one lacks, and can choose the wrong order."], "caution": "The crystal's structure or ground state is in some doubt; see the notes after the results.", "structure": {"cell": {"a": 7.213, "c": 9.387}, "sites": [["Rb", "4d", 0, 0.5, 0.25], ["Rh", "2a", 0, 0, 0], ["Br", "4e", 0, 0, 0.2613], ["Cl", "8h", 0.2293, 0.2293, 0]], "relaxed_in": "r²SCAN+rVV10", "starting_structure": "a calculated one from the Alexandria database"}, "values": {"plasma_frequency_eV": 1.29, "rms_fermi_velocity_1e5_m_per_s": 1.86, "resistivity_times_mean_free_path_1e-16_ohm_m2": 56.9, "lowest_plasma_frequency_eV": 1.21, "highest_plasma_frequency_eV": 1.45, "resistivity_times_mean_free_path_along_best_axis_1e-16_ohm_m2": 45.0, "resistivity_times_mean_free_path_along_worst_axis_1e-16_ohm_m2": 65.6, "spin_polarisation_of_current_percent": -100}, "ground_state": {"method": "r²SCAN+rVV10", "program": "dft", "energy_above_hull_meV_per_atom": 23, "magnetic_order": "ferromagnetic"}, "notes_on_the_results": {"notes": ["The plasma frequency is 1.21 eV in the ab plane and 1.45 along c, with a root mean square of 1.29.", "The resistivity times λ is 65.6 × 10⁻¹⁶ Ω m² in the ab plane and 45.0 along c, with a harmonic mean of 56.9.", "The mean plasma frequency is 0.00 eV for the majority spin and 1.29 eV for the minority spin, which add in squares. In these sums the two spins have 0.00 and 0.50 states per eV and atom. With one relaxation time, the current's spin polarisation is 100%, in favour of the minority spin.", "The remaining notes are on the crystal's structure and ground state.", "The Rh ions lie on a symmetry axis and, by a rough count from the net moment, may have their d level partly filled. Uniform strains that split it led to no clearly lower state, but no run started from a Jahn–Teller distortion that alternates from ion to ion. So r²SCAN+rVV10 could have missed a gap that needs such a distortion, or an order of the orbitals or charges.", "The ground state leaves out spin–orbit coupling, which is strong on Rh, and can change or remove the moments, and with them the order and any gap."]}, "run_times": {"this_property": ["r²SCAN+rVV10 single point with band energies, 7 runs (9 atoms, 8×8×8 k-mesh, spin-polarised): from 16 s (bands at 40 k-points) to 66 s (bands at 320 k-points) on 16 vCPUs (Intel Xeon), summing to 4.4 min.", "BoltzTraP2, band interpolation and Boltzmann transport, 4 runs (9 atoms): from 5 s (9 bands, 40 irreducible k-points) to 8 s (10 bands, 550 irreducible k-points) on 4 vCPUs (AMD EPYC), summing to 24 s.", "Together these used 72 vCPU-minutes."]}}